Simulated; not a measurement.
{"formula": "Hf2NbRh5", "space_group": "Pbam", "property": "optical response and colour of a metal", "method": {"name": "r²SCAN", "program": "dft", "known_error": "In our tests on 21 metals, its reflectance near 633 nm missed the measured one by 4 percentage points in the median, but by 19 to 28 in copper, TiN and AuAl₂, and in an earlier test by 38 in VN."}, "notes": ["The spectrum is that of independent particles, without local fields or spin–orbit coupling. The free electrons' damping isn't calculated, but taken as 0.1 eV. The transitions between bands are smeared by 0.1 eV, and their lifetimes, which would smooth peaks and dips, are left out.", "A reflectance is a flat surface's at normal incidence, and the colour is that of its mirror reflection in daylight. They and ε are means over polarisations. The film is free-standing and has that mean ε, and the sunlight is AM1.5G. The sphere is far smaller than the wavelength, and a value for a range is a mean over photon energy.", "The lowest plasmon is taken as the first energy at which ε₁ rises through zero with an ε₂ under 2, or under 5 if that zero is sharp. The strongest peak of energy loss can lie far higher. Over 8 eV ε₁ often grazes zero, so the plasmon can be many eV wide, and another zero could have counted. Its energy hasn't been tested against measurement."], "structure": {"cell": {"a": 5.545, "b": 10.817, "c": 4.238}, "sites": [["Hf", "4g", 0.1606, 0.354, 0], ["Nb", "2b", 0, 0, 0.5], ["Rh", "2d", 0, 0.5, 0.5], ["Rh", "4g", 0.1813, 0.1037, 0], ["Rh", "4h", 0.093, 0.7613, 0.5]], "relaxed_in": "r²SCAN", "starting_structure": "a guess, made by putting other elements into another crystal's structure, and relaxing or resizing it with learned potentials"}, "values": {"unscreened_plasma_energy_of_free_electrons_eV": 3.06, "least_unscreened_plasma_energy_over_polarisations_eV": 2.82, "polarisation_of_plasmon_and_onset": "along b", "lowest_plasmon_eV": 11.11, "interband_onset_eV": null, "reflectance_percent": {"450 nm": 51, "550 nm": 51, "633 nm": 53, "650 nm": 53}, "permittivity_at_633_nm": {"ε1": 6.3, "ε2": 24}, "interband_ε2": {"0.5 eV": 80, "0.75 eV": 50, "1 eV": 38, "1.25 eV": 31, "1.5 eV": 27, "2 eV": 23, "3 eV": 19, "5 eV": 16}, "colour_CIELAB": {"L*": 77, "a*": 0, "b*": 1, "C*": 1}, "sunlight_absorbed_by_an_opaque_piece_percent": 44, "daylight_through_a_10_nm_film_percent": 20, "width_of_hyperbolic_range_eV": 0.0, "absorption_of_a_small_sphere_in_water_um2_per_um3": {"400 to 700 nm": 10, "700 to 1350 nm": 4.5}, "mean_interband_ε2_from_800_to_2500_nm": 42}, "ground_state": {"method": "r²SCAN", "program": "dft", "energy_above_hull_meV_per_atom": 0, "magnetic_order": "none"}, "notes_on_the_results": {"notes": ["The free electrons' plasma energy is 3.06 eV (2.8 along a, 3.4 along b and 2.9 along c). The plasmon is given for light polarised along b, where the crystal conducts best. That polarisation's ε₁ first rises through zero at 0.38 eV, but with an ε₂ of 120 that is too damped to count as a plasmon. The lowest zero that is sharp, or has little loss, is the plasmon at 11.11 eV.", "For light polarised along b, the ε₂ of the transitions between bands is already over 1 at 0.3 eV, the lowest energy that is looked at, so no onset is given. A clear window, in which it stays under 1 just above the plasmon, is looked for only where the plasmon lies under 5 eV.", "At 633 nm, depending on the polarisation, it reflects 55% along a, 49% along b and 55% along c, a contrast of 6 points.", "The absorption of a small sphere of it in water has no strong, clear peak between 0.5 and 5 eV, but rises to 33 μm² per μm³ by 5 eV. The sphere's plasmon needs ε₁ near −3.5 and a small ε₂.", "From 0.31 eV to 1.49 eV, ε₁ is negative for one polarisation and positive for another, and that is the widest of several such stretches. But to count as hyperbolic it has to be larger in size than ε₂ in both, and no such range is 0.05 eV wide. Within that stretch it comes nearest at 0.87 eV, where ε is 10 + 40i along a, −12 + 47i along b and 5.4 + 47i along c."]}, "run_times": {"this_property": ["r²SCAN single point with independent-particle optics (16 atoms, 240 k-points, 120-point k-mesh for the optics, 309 bands, k·p interpolation between the k-points): 6.0 min on 4 vCPUs (Intel Xeon)."]}}